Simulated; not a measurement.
{"formula": "ScMnNiP2", "space_group": "I-4m2", "property": "orbital make-up of the electronic states", "method": {"name": "r²SCAN, with Löwdin's projections of the states", "program": "our DFT code", "known_error": "In our tests on 61 crystals, our DFT code and VASP agreed within 0.05 eV on a centre and 1 point on a share nine times in ten, but another choice of orbitals often changes a share by 10 to 60% of itself, and typically moves a centre by 0.1 eV, or by 0.3 for an early metal's d and 0.7 for a metal's p."}, "notes": ["Our DFT code projects the states on free atoms' orbitals, made orthogonal by Löwdin's method, and our own script averages over energy, so counts and shares are approximate.", "A shell's centre is the mean energy of the middle 80% of its filled states, over all its element's atoms, and its marks are the means around their 10% and 90% points. Its count includes its share of the bonds, so a formally empty shell has one too.", "Energies are from the Fermi level, and states are counted down to −12 eV, or −17 for Sc 3d and P 3p. A shell may have gaps between its marks, so its centre is a mean and needn't be a level. Weight in a distant band can pull a mark far out, and the centre too.", "Densities of states are of both spins, and are converged to about 5%, except beside narrow peaks and in dips. Those at the Fermi level are averaged over about 0.1 eV, so beside a steep edge they take in its tail.", "The rest of the states lies in shells that aren't named, such as most elements' outer s, or in no orbital, as between the atoms. Most metals' empty p shells aren't projected on, so their neighbours' counts and shares take in part of that weight.", "The d shell of Sc is wide enough to take in part of the neighbours' states, so its weight in the filled states and at the Fermi level can be too high.", "The remaining notes are on the crystal's structure and ground state.", "r²SCAN can give a metal moments that are too large, or that the real one lacks, and can choose the wrong order."], "caution": "The crystal's structure or ground state is in some doubt; see the notes after the results.", "structure": {"cell": {"a": 3.74, "c": 9.685}, "sites": [["Sc", "2a", 0, 0, 0], ["Mn", "2c", 0, 0.5, 0.25], ["Ni", "2d", 0, 0.5, 0.75], ["P", "4e", 0, 0, 0.3844]], "relaxed_in": "r²SCAN", "starting_structure": "a calculated one from the Alexandria database"}, "values": {"filled_shells": {"Sc 3d": {"electrons_per_atom": 2.0, "centre_eV": -2.75, "lower_mark_eV": -8.3, "upper_mark_eV": -0.3}, "Mn 3d": {"electrons_per_atom": 6.0, "centre_eV": -2.56, "lower_mark_eV": -5.4, "upper_mark_eV": -0.5}, "Ni 3d": {"electrons_per_atom": 8.9, "centre_eV": -2.59, "lower_mark_eV": -4.7, "upper_mark_eV": -1.0}, "P 3p": {"electrons_per_atom": 3.8, "centre_eV": -5.39, "lower_mark_eV": -8.2, "upper_mark_eV": -2.2}}, "states_at_the_fermi_level_per_eV_per_atom": 0.32, "mean_states_per_eV_per_atom_in_ranges_from_the_fermi_level": {"−1.5 to 0 eV": 0.64, "−0.3 to 0 eV": 0.53, "0 to 0.3 eV": 0.46, "0 to 1.5 eV": 0.52}, "shares_at_the_fermi_level_percent": {"Mn 3d": 33, "Sc 3d": 28, "Ni 3d": 18, "P 3p": 11, "the rest": 9}, "states_at_the_fermi_level_per_eV_per_atom_of_its_element": {"Sc 3d": 0.45, "Mn 3d": 0.54, "Ni 3d": 0.3, "P 3p": 0.092}}, "ground_state": {"method": "r²SCAN", "program": "our DFT code", "energy_above_hull_meV_per_atom": 170, "magnetic_order": "antiferromagnetic"}, "notes_on_the_results": {"notes": ["Within 1.5 eV of the Fermi level the density of states, per eV and atom and averaged over about 0.1 eV, is highest (1.19) at −0.60 eV. It stays above half of that from −0.78 to −0.18 eV. Within 1.5 eV of the Fermi level it is lowest (0.24) at +0.55 eV.", "The remaining notes are on the crystal's structure and ground state.", "Against the structure on which the magnetic orders were first compared, the lowest one's relaxation strains the crystal by up to 1.6%."]}, "run_times": {"this_property": ["Our DFT code, r²SCAN single point with density of states (10 atoms, 400 k-points, 2,268-point k-mesh for the density of states, spin-polarised): 62 s on 16 vCPUs (AMD EPYC)."]}}